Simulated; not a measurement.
{"property": "adsorption energy", "adsorbate": "CO2", "adsorbate_name": "carbon dioxide", "adsorbate_formula": "CO2", "surface": "bare Ir(111)", "series": ["Adsorption of oxidants on bare Ir(111), changing the oxidant", "Adsorption of CO2 on the close-packed faces of bare metals, changing the metal"], "definition": "The energy of the slab with one adsorbate, less those of the relaxed clean slab and the free adsorbate, so that a negative one means binding. It has no zero-point, thermal or spin–orbit term.", "method": "Plane-wave PAW DFT, with a dipole correction and Gaussian smearing of 0.2 eV, extrapolated to none. r²SCAN+rVV10 relaxed the slabs at a cutoff of 570 eV with a shifted 2×2 mesh, and their energies are single points with a shifted 3×3 mesh. rev-vdW-DF2 and vdW-DF2 each relaxed the lowest structure and its references again, with no search of its own (so a looser form may be lower in it) and with the slab scaled to its own lattice, at 510 eV (570 for vdW-DF2). The free adsorbate is in a box, at Γ with 0.01 eV of smearing. The DFT code's cutoffs are the middle of a smooth edge, and its single points have its search for lower electronic states. The slab's runs have no spin.", "slab": "The slab was cut from the bulk crystal, with 4 atomic layers. The lowest 2 are held at the bulk's places. Its cell has 64 Ir, and one adsorbate on one side, which is 0.98 per nm².", "search": "The learned potential PET-MAD with D3 and another learned potential proposed poses from 208 starts and 24 further moves. DFT took a few steps in 10 trials, and went on to relax 4. The search was for the whole molecule, and didn't look for its reactions, whose products may lie much lower. Starts were put in contact, so a barrier may lie between the gas and a structure here.", "known_errors": "Against 16 measured energies of NH₃ and small organic molecules on Cu, Ag, Au and Pt, r²SCAN+rVV10 failed our check. It missed them by 0.22 eV on average (31% of their mean), always binding too strongly, and changes between like cases by 0.22 eV (42%). The other methods' errors in the energies were 11% in rev-vdW-DF2, 34% in vdW-DF2 and 55% in RPBE (4 cases). Against the RPA on its own structures, on Cu, Ru, Mo and TiN, r²SCAN+rVV10 bound molecules more strongly by 0.42 eV on average (44%, in 38 cases), and atoms and radicals by 0.45 eV (12%, in 17). rev-vdW-DF2 did so by 21% and 13%. In 70 random cases, two searches that were at least as thorough as this one differed by over 0.05 eV in five (by up to 1.2 eV, or about 50%), and in a sixth only one of them found a minimum with the molecule whole. So a lower structure is missed in a few per cent or more. In 25 cases, 1.3 to 2 times the area moved the energy by 0.02 eV on average (1%), and 0.19 at most. On ten metallic faces two more held layers moved CO's and O's energies by 0.06 eV on average (2%), and by 0.13 at most. ", "adsorption_energy_eV": {"r²SCAN+rVV10": -0.26, "rev-vdW-DF2": -0.17, "vdW-DF2": -0.17}, "agreement": "The 3 functionals agree on the sign. They span 0.09 eV, or 35% of r²SCAN+rVV10's value.", "in_r²SCAN+rVV10": {"geometry": {"about": "A bond here is a distance within 0.4 Å of the sum of two covalent radii, or 0.3 Å with H.", "binding": "No atom of it is within bonding distance of the surface, and it has no ordinary hydrogen bond.", "pair_that_comes_nearest_to_a_bond_ang": {"adsorbate O to surface Ir": 3.21}, "height_of_its_lowest_O_over_the_outermost_Ir_ang": 3.21, "its_most_changed_bonds_free_and_adsorbed_ang": {"C–O": [[1.16, 1.162], [1.16, 1.162]]}, "largest_move_in_the_slab_but_for_H_ang": {"Ir": 0.0}, "shortest_distance_to_its_periodic_images_ang": 8.52}, "parts_of_the_energy_eV": {"straining_the_slab": 0.0, "straining_the_adsorbate": 0.0, "joining_the_two_in_those_shapes": -0.26}, "rVV10's_term_within_the_whole_eV": -0.18, "bader_charges_e": {"net_on_the_adsorbate's_atoms": -0.03}, "dipole_of_the_free_adsorbate_debye": 0.0, "work_function_clean_and_covered_eV": [5.63, 5.5], "d_band_centre_of_the_clean_site_from_the_fermi_level_eV": {"Ir": -2.32}, "vibrations": {"about": "Harmonic and unscaled. The slab is fixed. Modes against the surface are rough, and those under 100 cm⁻¹ aren't listed.", "free_per_cm": [2416, 1361, 668, 668], "adsorbed_per_cm": [2385, 1353, 651, 631], "change_of_zero_point_energy_on_adsorption_eV": 0.01}, "other_relaxed_structures": [{"binding": "Its C is bonded to 1 Ir of the surface; 1 of its O is bonded to 1 Ir of the surface.", "closest_bonds": ["adsorbate C (which had bonds to 2 O) to surface Ir, 2.09 Å", "adsorbate O (which had bonds to 1 C) to surface Ir, 2.07 Å"], "energy_from_the_same_zero_eV": -0.15}], "structure": {"about": "In Å, from the slab's nearest atom, with z along the outward normal.", "cell_ang": [[10.844, 0.0, 0.0], [-5.422, 9.391, 0.0], [0.0, 0.0, 24.0]], "adsorbate": ["O 2.51 -0.06 3.22", "C 1.35 -0.05 3.21", "O 0.19 -0.04 3.21"], "nearest_atoms_of_the_slab": ["Ir 0.00 0.00 0.00", "Ir 2.72 0.00 0.00", "Ir 1.36 -2.35 0.00", "Ir 1.36 2.35 0.00", "Ir -1.35 -2.35 0.00", "Ir 4.07 -2.35 0.00", "Ir -1.35 2.35 0.00", "Ir 4.07 2.35 0.00", "Ir -2.71 0.00 0.00", "Ir 5.43 0.00 0.00"]}}, "as_the_other_functionals_relaxed_it": {"rev-vdW-DF2": {"lattice_longer_by_percent": 0.6, "distance_from_its_O_to_Ir_ang": 3.4}, "vdW-DF2": {"lattice_longer_by_percent": 4.0, "distance_from_its_O_to_Ir_ang": 3.56}}, "orbital_levels_from_the_vacuum_eV": {"about": "An empty level within 1.2 eV of the vacuum is left out.", "r²SCAN+rVV10": {"free_adsorbate": {"highest_filled": -9.39}}}, "runs_below": "They are those on the slab with its adsorbate, and any that ran out of memory. The references' had like inputs, and are left out with their warnings. The first steps were stopped after six on purpose, which the DFT code can call a failure.", "run_times": ["relaxations with a learned potential, and not DFT (67 atoms): 16 s on one shared H100.", "search for poses with the learned potential PET-MAD-S 1.6.0 and D3 (67 atoms): 527 s on 16 vCPUs (AMD EPYC).", "r²SCAN+rVV10 first steps from several poses in the DFT code, 3 runs (67 atoms): 390 to 907 s each on 8 vCPUs (AMD EPYC, Intel Xeon).", "r²SCAN+rVV10 relaxation, 2 runs (67 atoms): 1,416 to 1,785 s each on 8 vCPUs (Intel Xeon).", "r²SCAN+rVV10 forces at displaced structures, for vibrations, in the DFT code (67 atoms): 1,168 s on 8 vCPUs (AMD EPYC).", "r²SCAN+rVV10 single point, 2 runs (67 atoms): 333 to 425 s each on 8 vCPUs (AMD EPYC).", "rev-vdW-DF2 relaxation (67 atoms): 340 s on 8 vCPUs (AMD EPYC).", "rev-vdW-DF2 single point (67 atoms): 415 s on 8 vCPUs (Intel Xeon).", "vdW-DF2 relaxation (67 atoms): 153 s on 8 vCPUs (AMD EPYC).", "vdW-DF2 single point (67 atoms): 99 s on 8 vCPUs (AMD EPYC)."]}